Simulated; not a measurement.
{"formula": "C18H10F2N2O4", "space_group": "P-1", "property": "effective masses", "method": {"name": "r²SCAN+rVV10 without spin–orbit coupling or phonons, as the bare bands' conductivity masses, averaged over each edge's carriers at 300 K", "program": "The DFT code and BoltzTraP2 26.3.1"}, "notes": ["A carrier's mass is the harmonic mean over directions.", "The distance to the next band is the least at one k-point, among the states within 0.1 eV of the edge.", "A density-of-states mass gives the effective density of states at 300 K, and can lie under the conductivity mass where a band isn't parabolic.", "Values are capped at 50 mₑ. A heavier mass is only rough, and the interpolation's noise can make it far too light.", "Coordinates of k are in the reciprocal axes of the conventional cell."], "caution": "The crystal's structure or ground state is in some doubt; see the notes after the results.", "structure": {"cell": {"a": 3.846, "b": 8.81, "c": 11.111, "alpha": 103.88, "beta": 95.15, "gamma": 97.5}, "sites": [["C", "2i", 0.0227, 0.2274, 0.4809], ["C", "2i", 0.0058, 0.8467, 0.9166], ["C", "2i", 0.0376, 0.8164, 0.4119], ["C", "2i", 0.1384, 0.2744, 0.706], ["C", "2i", 0.1905, 0.0331, 0.124], ["C", "2i", 0.1818, 0.8842, 0.034], ["C", "2i", 0.2662, 0.3656, 0.4876], ["C", "2i", 0.3702, 0.4096, 0.7165], ["C", "2i", 0.4404, 0.4592, 0.6077], ["H", "2i", 0.141, 0.3123, 0.2486], ["H", "2i", 0.0849, 0.2358, 0.7886], ["H", "2i", 0.112, 0.8403, 0.6098], ["H", "2i", 0.2242, 0.9212, 0.4153], ["H", "2i", 0.4962, 0.5198, 0.1938], ["O", "2i", 0.0079, 0.7105, 0.8386], ["O", "2i", 0.3491, 0.0654, 0.23], ["N", "2i", 0.3309, 0.409, 0.3833], ["F", "2i", 0.3619, 0.7793, 0.0713]], "relaxed_in": "r²SCAN+rVV10", "starting_structure": "a measured one from the Crystallography Open Database"}, "values": {"electron_mass_mₑ": 8.6, "electron_masses_by_direction_mₑ": {"at 15° from [111]": 4.1, "at 22° from a": 9.6, "at 13° from [01−1]": "over 50"}, "electron_density_of_states_mass_mₑ": 7.4, "effective_density_of_conduction_states_at_300_K_per_cm3": 5e+20, "conduction_bottom_at": "zone-boundary point k = (0, 0, 0.5)", "distance_to_the_next_conduction_band_eV": 0.01, "hole_mass_mₑ": 7.8, "hole_masses_by_direction_mₑ": {"along a": 2.6, "at 16° from the normal to the ab plane": "over 50", "at 18° from b": "over 50"}, "hole_density_of_states_mass_mₑ": 9.0, "effective_density_of_valence_states_at_300_K_per_cm3": 6.8e+20, "valence_top_at": "zone-boundary point k = (0.5, 0, −0.5)", "distance_to_the_next_valence_band_eV": 0.36}, "ground_state": {"method": "r²SCAN+rVV10", "program": "dft", "energy_above_hull_meV_per_atom": 326, "magnetic_order": "none"}, "notes_on_the_results": {"notes": ["Electrons, whose edge lies at the zone-boundary point k = (0, 0, 0.5): 4.13 mₑ at 15° from [111], 9.64 at 22° from a and 350 at 13° from [01−1], with a harmonic mean of 8.60. Their density-of-states mass, with all bands and valleys, is 7.37 mₑ. At the edge's own wavevector, the next band lies 0.17 eV higher. Among the states within 0.1 eV of the edge, that vertical distance falls to about 0.01 eV.", "Holes, whose edge lies at the zone-boundary point k = (0.5, 0, −0.5): 2.64 mₑ along a, 300 at 16° from the normal to the ab plane and 970 at 18° from b, with a harmonic mean of 7.84. Their density-of-states mass, with all bands and valleys, is 8.99 mₑ. At the edge's own wavevector, the next band lies 0.38 eV lower. Among the states within 0.1 eV of the edge, that vertical distance falls to about 0.36 eV.", "The remaining notes are on the crystal's structure and ground state.", "Its volume ends 9% smaller than in the measured structure from which it began. The calculation leaves out thermal and zero-point expansion.", "In our tests on crystals of molecules, so narrow a gap in r²SCAN+rVV10 was typically 25 to 40% narrower than HSE06's, which may itself be too narrow."], "on_the_method": {"known_error": "We have no test on crystals of molecules or on bands as narrow as its electrons' and holes', whose masses depend strongly on the functional, and whose real carriers often hop as small polarons."}}, "run_times": {"this_property": ["r²SCAN+rVV10 single point with band energies, 5 runs (36 atoms, 32 k-points): from 8 s (bands at 20 k-points) to 22 s (bands at 320 k-points) on 16 vCPUs (AMD EPYC), summing to 75 s.", "BoltzTraP2, band interpolation and Boltzmann transport (36 atoms, 4 bands, 363 irreducible k-points): 5 s on 4 vCPUs (Intel Xeon).", "Together these used 20 vCPU-minutes."]}}